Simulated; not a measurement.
{"formula": "Ti2FeRhSb2", "space_group": "R3m", "property": "magnetic moments under pressure", "method": {"name": "r²SCAN, from cells of slightly less and more volume with the shape and atoms relaxed, at 0 K", "program": "dft", "known_error": "In our tests of r²SCAN on three strongly magnetic metals, the net moment's fall with pressure was within 12% of the measured one in two of them, but three times too small in YFe₂, and in 29 crystals whose d ln m/d ln V was 1 or more, another meta-GGA found no magnetic order in half, and typically differed by a factor of two in the rest."}, "notes": ["The values leave out spin–orbit coupling.", "The remaining notes are on the crystal's structure and ground state.", "r²SCAN puts the magnetic metals Cr, Fe and Co too low in energy beside many of their compounds, so one that has been made can seem unstable, most of all where that element is among its competing phases.", "r²SCAN can give a metal moments that are too large, or that the real one lacks, and can choose the wrong order."], "values": {"log_moment_slope_with_log_volume": 2.86, "hydrostatic_bulk_modulus_GPa": 124}, "structure": {"cell": {"a": 4.254, "c": 21.157}, "sites": [["Ti", "3a", 0, 0, 0], ["Ti", "3a", 0, 0, 0.4957], ["Fe", "3a", 0, 0, 0.1232], ["Rh", "3a", 0, 0, 0.6246], ["Sb", "3a", 0, 0, 0.2437], ["Sb", "3a", 0, 0, 0.7498]], "relaxed_in": "r²SCAN", "starting_structure": "a calculated one, made by putting other elements into a structure from the Materials Project or the Crystallography Open Database and relaxing it with the learned potential PET-OMat"}, "ground_state": {"method": "r²SCAN", "program": "dft", "energy_above_hull_meV_per_atom": 21, "magnetic_order": "antiferromagnetic"}, "notes_on_the_results": {"notes": ["With 2% less and more volume (steps of 0.02 in ln V), and the shape and atoms relaxed, in the same magnetic order, the pressure changes by +2.61 and −2.36 GPa, which is a bulk modulus of 124 GPa. Each 1% of volume changes a by 0.34% and c by 0.32%.", "The integral of the spin density's size, which is 0.61 μB per atom, changes by −5.73% when squeezed and by +5.72% when stretched, so d ln m/d ln V is 2.86."]}, "run_times": {"this_property": ["r²SCAN relaxation in a fixed cell, 5 runs (12 atoms, 432 k-points, spin-polarised): from 29 s (2 steps) to 46 s (3 steps) on 16 vCPUs, summing to 3.1 min."]}}